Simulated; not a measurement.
{"formula": "YAgSn2S4", "space_group": "P2/m", "property": "refractive index and optical absorption", "method": {"name": "r²SCAN by independent particles, moved to HSE06's gap, without excitons, local fields, phonons or spin–orbit coupling", "program": "dft", "known_error": "In our tests on 54 crystals with direct gaps over 1.2 eV, it missed the refractive index measured below the gap by 3% on average, while Abbe numbers were about a quarter too high, and absorption near the edge was often only half the measured."}, "notes": ["The onsets share the error of HSE06's gap. In our tests on 80 compounds of Cu or Ag, HSE06 missed the measured gap by 0.35 eV on average, and was usually too narrow.", "Coordinates of k are in the reciprocal axes of the conventional cell.", "The remaining notes are on the crystal's structure and ground state.", "r²SCAN puts Cu's and Ag's filled d levels too high, so such a compound's gap is typically 0.6 to 1.1 eV too narrow, and can close."], "caution": "Some of these results are doubtful; see the notes after them.", "values": {"refractive_index_at_long_wavelengths": 3.26, "electronic_permittivity": 10.6, "refractive_index_at_589_nm": 4.0, "refractive_index_at_589_nm_by_polarisation": {"nearly perpendicular to the bc plane": 3.79, "at 3° from c": 4.1, "along b": 4.12}, "birefringence_at_long_wavelengths": 0.194, "birefringence_at_589_nm": 0.336, "abbe_number": null, "onset_of_direct_absorption_at_1_per_μm_eV": 1.85, "onset_above_band_gap_eV": 0.72, "onset_of_direct_absorption_at_10_per_μm_eV": 2.3, "direct_absorption_at_589_nm_per_μm": 3.9, "efficiency_of_an_ideal_solar_cell_0.5_μm_thick_by_direct_absorption_percent": 17.0}, "structure": {"cell": {"a": 6.853, "b": 4.02, "c": 7.111, "beta": 109.16}, "sites": [["Ag", "1a", 0, 0, 0], ["Y", "1e", 0.5, 0.5, 0], ["Sn", "1f", 0, 0.5, 0.5], ["Sn", "1g", 0.5, 0, 0.5], ["S", "2m", 0.2632, 0, 0.7649], ["S", "2n", 0.2519, 0.5, 0.2365]], "relaxed_in": "r²SCAN", "starting_structure": "a calculated one from the Alexandria database"}, "ground_state": {"method": "r²SCAN", "program": "dft", "energy_above_hull_meV_per_atom": 119, "magnetic_order": "none"}, "notes_on_the_results": {"notes": ["Every transition is moved up by 0.31 eV, which makes the least direct gap 1.34 eV, as in HSE06. The band gap in HSE06 is 1.13 eV, and without phonons nothing is absorbed between the two.", "The transition across r²SCAN's least direct gap, at the zone-boundary point k = (0, 0, 0.5), is weak: its Kane energy 2|p|²/m is 0.30 eV, as a mean over polarisations. The first transition at that point whose mean Kane energy is 1 eV or more lies 0.43 eV higher.", "Direct absorption that is under 1 per μm, but can still matter in a thick piece, begins at the least direct gap of 1.34 eV.", "Some polarisation reaches 1 per μm at 1.78 eV, and at 2.06 eV all of them do, a spread of 0.27 eV. The first polarisation lies perpendicular to the ab plane and the last at 8° from a, 80° apart.", "Up to 8 eV, the mean ε₂, smoothed by 0.1 eV, has a peak of 18 at 3.7 eV.", "Light of 589 nm lies above the direct gap, so the index there is the real part of a complex one, which we haven't tested and which can change fast with the wavelength. The mean index rises by 0.6391 from 656 to 486 nm, for an Abbe number of 4.7, which doesn't count, since the crystal absorbs at or near those wavelengths.", "Sunlight (AM1.5G) offers 43.4 mA/cm² above the band gap of 1.13 eV, of which a film 500 nm thick on a mirror, with no reflection at its front, absorbs 22.6 by direct transitions. With only the radiative loss of a perfect absorber with that gap, a film's efficiency would be 17.0%."]}, "run_times": {"this_property": ["HSE06 single point with band energies (8 atoms, 80 k-points, bands at 6 k-points): 20 s on 16 vCPUs (AMD EPYC).", "HSE06 single point (8 atoms, 80 k-points): 12 s on 16 vCPUs (AMD EPYC).", "r²SCAN single point with independent-particle optics (8 atoms, 168 k-points, 84-point k-mesh for the optics, 81 bands, k·p interpolation between the k-points): 48 s on 4 vCPUs (AMD EPYC).", "r²SCAN single point with independent-particle optics (8 atoms, 168 k-points, 1 k-point for the optics, 18 empty bands): 19 s on 4 vCPUs (AMD EPYC).", "Together these used 13 vCPU-minutes."]}}